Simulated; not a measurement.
{"formula": "U2HfS6", "space_group": "C2/m", "property": "one free layer's structure and bands, and the energy to peel it off the crystal", "method": {"name": "r²SCAN+rVV10", "program": "dft", "known_error": "Layers with moments or a Hubbard U are all but untested against measurement, and in our tests of r²SCAN+rVV10 on others its exfoliation energies lay within the wide scatter of measurements for three crystals and 35% under the one measurement for a fourth, and of gapless layers only graphene has been compared, whose work function it put 0.3 eV too low."}, "notes": ["The layer's values leave out spin–orbit coupling.", "The free layer keeps the order of spins that it has within the crystal, and no other was tried.", "r²SCAN can give a metal moments that the real one lacks, so the layer's may be false, and so may the bands that it has with them.", "With f moments and little or no gap, the free layer can settle with other f orbitals filled than the crystal has, which isn't checked directly, and which probably made an exfoliation energy about 75% too large in one test.", "The shortest contact between the crystal's layers is S–S.", "The layer was relaxed with about 14 Å of vacuum between its images, keeping its symmetry, and wasn't tested for distortions or unstable vibrations. Its cell is converged to about 0.3% by its stress, with any steps made between relaxations in fixed cells.", "The space group and the ground state are the bulk crystal's, as are the sizes of the errors in the later notes, though their warnings about the method hold for the layer too.", "The remaining notes are on the crystal's structure and ground state.", "A partly filled 5f shell has several states in r²SCAN, and a calculation can end in one that is up to 0.1 eV per atom above the lowest, with another gap and another ranking of the magnetic orders.", "The ground state's moments on uranium are the spins alone, without the orbital moments that spin–orbit coupling brings. The real moments on uranium, and their order, may be quite different, or they may vanish.", "r²SCAN puts the filled 5f levels of uranium too high and the empty ones too low, which can close a gap, and then makes its magnetic order unreliable.", "r²SCAN+rVV10 can give a metal moments that are too large, or that the real one lacks, and can choose the wrong order."], "caution": "The crystal's structure or ground state is in some doubt; see the notes after the results.", "values": {"exfoliation_energy_meV_per_Å2": 15.9, "exfoliation_energy_meV_per_atom": 70, "layer_band_gap_eV": 0.0, "layer_states_at_fermi_level_per_eV_per_atom": 0.43, "layer_gap_of_one_spin_eV": 2.58, "layer_work_function_eV": 5.38, "layer_magnetic_order": "ferromagnetic", "layer_net_moment_μB_per_formula_unit": 4.0, "layer_thickness_between_outermost_nuclei_Å": 2.82, "layer_strain_when_freed_percent": {"least": -0.2, "greatest": 0.4}, "layer_spacing_in_the_crystal_Å": 5.82, "shortest_contact_between_layers_Å": 3.71}, "structure": {"free_layer": {"layer_group_in_its_standard_setting": "p-1", "cell": {"a": 3.902, "b": 10.375, "gamma": 101.16}, "columns": ["element", "x", "y", "height_Å", "moment_within_its_sphere_μB"], "atoms": [["U", 0.6636, 0.3251, -0.001, 1.89], ["U", 0.3363, 0.6749, 0.001, 1.89], ["Hf", 0.0, 0.0, 0.0, 0.02], ["S", 0.8969, 0.7937, -1.409, -0.06], ["S", 0.5497, 0.0983, -1.383, -0.03], ["S", 0.2223, 0.4452, -1.38, -0.09], ["S", 0.7777, 0.5548, 1.38, -0.09], ["S", 0.4503, 0.9017, 1.383, -0.03], ["S", 0.1031, 0.2063, 1.409, -0.06]], "relaxed_in": "r²SCAN+rVV10"}, "bulk_crystal": {"cell": {"a": 13.499, "b": 3.898, "c": 8.917, "beta": 100.34}, "sites": [["U", "4i", 0.3361, 0, 0.6764], ["Hf", "2a", 0, 0, 0], ["S", "4i", 0.024, 0, 0.288], ["S", "4i", 0.3028, 0, 0.3671], ["S", "4i", 0.3718, 0, 0.9831]], "relaxed_in": "r²SCAN+rVV10", "starting_structure": "a calculated one from the Alexandria database"}}, "ground_state": {"method": "r²SCAN+rVV10", "program": "dft", "energy_above_hull_meV_per_atom": 102, "magnetic_order": "ferromagnetic", "kind_of_order_is_decided_in_this_method": false}, "notes_on_the_results": {"notes": ["The layer is a half-metal, whose Fermi level lies in the gap of one spin.", "The remaining notes are on the crystal's structure and ground state.", "The magnetic order is undecided, since the lowest states are too close to rank with confidence."]}, "run_times": {"this_property": ["r²SCAN+rVV10 single point, 11 runs (9 atoms, spin-polarised): from 23 s (84 k-points, cell with vacuum) to 8.0 min (1,008 k-points) on 16 vCPUs, summing to 32 min.", "r²SCAN+rVV10 relaxation in a fixed cell, 5 runs (9 atoms, 84 k-points, spin-polarised, cell with vacuum): from 25 s (4 steps) to 82 s (5 steps) on 16 vCPUs, summing to 4.4 min.", "r²SCAN+rVV10 single point with band energies, 2 runs (9 atoms, 84 k-points, spin-polarised, cell with vacuum): 48 s (bands at 104 k-points) and 81 s (bands at 207 k-points) on 16 vCPUs (Intel Xeon).", "Together these used 10 vCPU-hours."]}}